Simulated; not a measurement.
{"formula": "Rh4Si3As", "space_group": "Pm", "property": "Bader charges", "method": {"name": "r²SCAN, with Bader's analysis of the density", "program": "our DFT code", "known_error": "In our tests on over 100 crystals, our DFT code's and VASP's mean charges of an element differed by 0.01 e in the median, and by about 0.3 e at most, in perchlorates, where our DFT code's match a calculation with all the electrons."}, "notes": ["Sites are numbered by element in the order of the structure's list, and are given only where an element's atoms differ by 0.05 e or more.", "A Bader charge is not an oxidation state: in a salt it's usually smaller, and in an alloy it also counts how the atoms share the space.", "Our own script averages the atoms' charges, and gives any maximum of the density on a bond between two like atoms of a non-metal or metalloid to those atoms.", "Electrons between the atoms, as in an electride, count as an atom's unless the density has a maximum there."], "structure": {"cell": {"a": 5.501, "b": 3.333, "c": 6.219, "beta": 90.12}, "sites": [["Rh", "1a", 0, 0, 0], ["Rh", "1a", 0.4958, 0, 0.9009], ["Rh", "1b", 0.5001, 0.5, 0.4899], ["Rh", "1b", 1.002, 0.5, 0.3968], ["Si", "1a", 0.1943, 0, 0.6205], ["Si", "1a", 0.6804, 0, 0.2623], ["Si", "1b", 0.3186, 0.5, 0.1284], ["As", "1b", 0.821, 0.5, 0.7649]], "relaxed_in": "r²SCAN", "starting_structure": "a calculated one from the Open Quantum Materials Database"}, "values": {"mean_charges_e": {"Rh": -0.65, "Si": 0.83, "As": 0.08}, "charges_of_unlike_sites_e": {"Rh1": -0.44, "Rh2": -0.73, "Rh3": -0.76, "Rh4": -0.65, "Si1": 0.81, "Si2": 0.83, "Si3": 0.87}, "mean_basin_volumes_Å3": {"Rh": 16.5, "Si": 11.1, "As": 14.7}}, "ground_state": {"method": "r²SCAN", "program": "our DFT code", "energy_above_hull_meV_per_atom": 22, "magnetic_order": "none"}, "run_times": {"this_property": ["Our DFT code, r²SCAN single point with Bader charges (8 atoms, 770 k-points): 24 s on 16 vCPUs (AMD EPYC)."]}}